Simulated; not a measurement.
{"molecule": "borazine", "what": "How borazine ionises, takes up an electron and breaks into ions, in the gas", "formula": "H6B3N3", "smiles": "B1NBNBN1", "about": "Each species is calculated as one molecule in vacuum, in its lowest form found. Molecules are chosen to fill series, and some have never been made.", "method": {"program": "PySCF 2.15.1, with density fitting. Our own code converges most of its orbitals, by direct minimisation, moves the atoms, and does some of its sums in a faster order.", "structures": "Relaxed in ωB97X-D3(BJ) and def2-TZVP (def2-SVP on C and H past 12 atoms), with core potentials beyond Kr, and with diffuse s and p functions for an anion. Differences of its forces gave the harmonic vibrations. Hirshfeld's charges and spins rest on spherical, spin-restricted Hartree–Fock atoms in their ground configurations, with fractional fillings.", "search": "A neutral's shapes, conformers and spins were searched with the learned potential OrbMol-v2, and then with DFT. Each ion was relaxed in its likely spins, first in def2-SVP, from the neutral's structure, from forms that the potential proposed and, with up to 8 atoms, from stretched and bent ones. It's the lowest form that any start reached, even if its bonds changed. Other isomers weren't searched for, and may lie lower.", "energies": "Differences of single points on those structures, with all electrons and scalar relativity (X2C), in x2c-TZVPPall with diffuse s, p and d functions (on H, x2c-TZVPall with a diffuse s). Each electronic state is the lowest found in ωB97X-D3(BJ), and the other methods start from it. Open shells are unrestricted, and so is a singlet where that was found to lower it. The main method is ωB97M-V, whose VV10 term is added after convergence, and B2GP-PLYP is a double hybrid. Each species has the spin that is lowest in ωB97M-V, unless all three other functionals put another lower. PBE0, and r²SCAN more so, tend to spread a hole or an extra electron too widely, which makes such ions too stable. An anion counts only if it holds its electron, in ωB97M-V and at its own structure, since the energy of one that doesn't depends on the basis.", "CCSD(T)": "On BHandHLYP's determinant of the same state, in x2c-QZVPPall with diffuse s to f functions (on H, x2c-TZVPPall with diffuse s and p). The empty orbitals are cut to the natural ones with fillings over about 10⁻⁴, and MP2 adds the rest. The valence is correlated, with the outer core of groups 1 to 12 and the filled d shell of groups 13 and 14. It isn't extrapolated to a complete basis.", "shared_terms": "Every method's value includes the same spin–orbit shift, from two-component X2C with Boettger's screening, in a split-valence basis, with 30% exact and 70% non-collinear Slater exchange, whose spin part is scaled where a transition metal's spin would otherwise change. In tests that scaling itself lowered a state by up to 0.14 eV (2% of an ionisation energy), and which states had it isn't recorded. The shift can also miss much of a degenerate level's lowering, which matters most in small radicals of heavy metals. Adiabatic values and thresholds are for 0 K, with the same unscaled zero-point energies. Vertical ones have none. An affinity is positive where the anion lies below the neutral."}, "checks_against_measurements": ["On 58 measured vertical ionisation energies of main-group molecules (all closed-shell, and mostly halides, hydrides and organics), ωB97M-V is off by a mean of 0.14 eV (1.3%), which passes the limit of 3% that was set beforehand, as do its trends. Its mean signed error is -0.7%, and its largest is 0.64 eV. Its differences between related molecules are 8% off, and 123 of the 123 that are clearly not zero have the right sign. The other methods' mean errors are PBE0-D3(BJ) 2.6% on 58, r²SCAN-D4 3.9% on 58, B2GP-PLYP-D3(BJ) 1.5% on 58, CCSD(T) 0.8% on 57.", "On 34 measured adiabatic ionisation energies of main-group molecules (mostly small hydrides, halides and alkyls, and none of Ga, In, Sn or Zn), ωB97M-V is off by a mean of 0.16 eV (1.6%), which passes the limit of 3% that was set beforehand, as do its trends. Its mean signed error is -1.5%, and its largest is 0.49 eV. Its differences between related molecules are 6% off, and 62 of the 63 that are clearly not zero have the right sign. The other methods' mean errors are PBE0-D3(BJ) 2.0% on 52, r²SCAN-D4 2.6% on 52, B2GP-PLYP-D3(BJ) 1.4% on 52, CCSD(T) 0.7% on 52. Cases that ωB97M-V was probably fitted to don't count for it.", "On 16 measured thresholds of dissociative ionisation (of halomethanes, three hydrides and three carbonyls), ωB97M-V is off by a mean of 0.25 eV (2.1%), which passes the limit of 3% that was set beforehand, as do its trends. It had no case like this one, so this counts as unchecked.", "Vertical affinities and the other thresholds have no check of their own."], "check_of_the_search": "120 of these molecules, of up to 25 atoms, were drawn at random and calculated again from other starts, with twice the search. Of 63 main-group ones, 59 kept their ionisation energies and adiabatic affinity within 0.05 eV (about 0.5% of an ionisation energy), and in 1 a value changed by over 0.2 eV or only one search found the ion. Of 57 with a transition metal, 54 kept their ionisation energies and adiabatic affinity within 0.05 eV (about 0.5% of an ionisation energy), and in none a value changed by over 0.2 eV or only one search found the ion.", "check_in_a_second_code": "Psi4 1.11 repeated ωB97M-V's single points for 56 small molecules drawn at random, from its own first guess and with no search for the electronic state. Of 99 adiabatic ionisation energies and affinities, 88 agree within 0.02 eV (about 0.2% of an ionisation energy, or 1% of an affinity), and 9 differ by over 0.1 eV. In 8 of those Psi4's total energies are the higher, as they would be if it stopped in a higher state. The median difference is 0.3 meV. ", "ionisation": {"vertical_ionisation_energy": {"eV": {"ωB97M-V": 10.35, "PBE0-D3(BJ)": 10.15, "r²SCAN-D4": 10.03, "B2GP-PLYP-D3(BJ)": 10.29, "CCSD(T)": 10.38}, "agreement": "They agree on its sign, and span 0.35 eV (3% of ωB97M-V's).", "of_which_eV": {"spin–orbit": 0.0}}, "adiabatic_ionisation_energy": {"eV": {"ωB97M-V": 9.95, "PBE0-D3(BJ)": 9.83, "r²SCAN-D4": 9.73, "B2GP-PLYP-D3(BJ)": 9.92, "CCSD(T)": 9.98}, "agreement": "They agree on its sign, and span 0.25 eV (3% of ωB97M-V's).", "of_which_eV": {"zero-point": -0.07, "spin–orbit": 0.0}}, "the_ion's_relaxation_from_the_neutral's_structure_in_ωB97M-V_eV": -0.33, "the_orbital_that_is_emptied_in_ωB97M-V": {"percent_on": {"N 2p": 85, "B 2p": 14}, "rms_radius_Å": 1.6, "without_that_electron_it_is_a": "doublet"}}, "attachment": {"notes": ["At the neutral's structure, borazine⁻ isn't bound in these calculations, so no vertical affinity is given.", "No form of borazine⁻ was found that holds its electron and lies less than 1 eV above borazine, in ωB97X-D3(BJ) and without zero-point energy."]}, "breaking": {"a_threshold_is": "The least energy that an electron has to bring, for two parts at rest in their lowest forms. An ion can appear later than that, since no barrier or rate of breaking is calculated, and attachment happens only at the molecule's resonances, which aren't calculated either. A negative threshold means that the step gives out energy. To break a bond into neutrals or an ion pair, an electron usually has to excite the molecule first, which can take several eV more than the energy given. Only the breaks that are listed were calculated, and another, such as one within a ligand or the loss of H2 or HX, may need less.", "breaks": [{"parts": [{"species": "H5B3N3 (SMILES [B]1NBNBN1)", "spins": {"H5B3N3 (SMILES [B]1NBNBN1)": "doublet", "H5B3N3⁺ (from the SMILES [B]1NBNBN1)": "singlet", "H5B3N3⁻ (from the SMILES [B]1NBNBN1)": "singlet"}, "in_ωB97M-V_eV": {"adiabatic ionisation energy": 6.55, "adiabatic electron affinity": 0.31}}, {"species": "H", "name": "hydrogen atom", "spins": {"H": "doublet", "H⁺": "singlet", "H⁻": "singlet"}, "in_ωB97M-V_eV": {"adiabatic ionisation energy": 13.45, "adiabatic electron affinity": 0.76}}], "thresholds": [{"bond dissociation energy at 0 K": "borazine → H5B3N3 (SMILES [B]1NBNBN1) + H", "eV": {"ωB97M-V": 4.66, "PBE0-D3(BJ)": 4.41, "r²SCAN-D4": 4.37, "B2GP-PLYP-D3(BJ)": 4.53, "CCSD(T)": 4.6}, "agreement": "They agree on its sign, and span 0.29 eV (6% of ωB97M-V's).", "of_which_eV": {"zero-point": -0.29, "spin–orbit": 0.0}}, {"dissociative ionisation": "e⁻ + borazine → H5B3N3⁺ (from the SMILES [B]1NBNBN1) + H + 2 e⁻", "eV": {"ωB97M-V": 11.21, "PBE0-D3(BJ)": 11.2, "r²SCAN-D4": 11.2, "B2GP-PLYP-D3(BJ)": 11.22, "CCSD(T)": 11.35}, "agreement": "They agree on its sign, and span 0.15 eV (1% of ωB97M-V's).", "of_which_eV": {"zero-point": -0.32, "spin–orbit": 0.0}, "dissociation_energy_of_borazine⁺_into_these_in_ωB97M-V_eV": 1.27}, {"dissociative ionisation": "e⁻ + borazine → H5B3N3 (SMILES [B]1NBNBN1) + H⁺ + 2 e⁻", "eV": {"ωB97M-V": 18.11, "PBE0-D3(BJ)": 18.05, "r²SCAN-D4": 17.98, "B2GP-PLYP-D3(BJ)": 18.11, "CCSD(T)": 18.2}, "agreement": "They agree on its sign, and span 0.22 eV (1% of ωB97M-V's).", "of_which_eV": {"zero-point": -0.29, "spin–orbit": 0.0}, "dissociation_energy_of_borazine⁺_into_these_in_ωB97M-V_eV": 8.17}, {"dissociative attachment": "e⁻ + borazine → H5B3N3⁻ (from the SMILES [B]1NBNBN1) + H", "eV": {"ωB97M-V": 4.35, "PBE0-D3(BJ)": 4.34, "r²SCAN-D4": 4.34, "B2GP-PLYP-D3(BJ)": 4.39, "CCSD(T)": 4.28}, "agreement": "They agree on its sign, and span 0.11 eV (3% of ωB97M-V's).", "of_which_eV": {"zero-point": -0.34, "spin–orbit": 0.0}}, {"dissociative attachment": "e⁻ + borazine → H5B3N3 (SMILES [B]1NBNBN1) + H⁻", "eV": {"ωB97M-V": 3.9, "PBE0-D3(BJ)": 3.83, "r²SCAN-D4": 3.69, "B2GP-PLYP-D3(BJ)": 4.02, "CCSD(T)": 3.88}, "agreement": "They agree on its sign, and span 0.33 eV (8% of ωB97M-V's).", "of_which_eV": {"zero-point": -0.29, "spin–orbit": 0.0}}, {"ion pair": "e⁻ + borazine → H5B3N3⁺ (from the SMILES [B]1NBNBN1) + H⁻ + e⁻", "eV": {"ωB97M-V": 10.45, "PBE0-D3(BJ)": 10.62, "r²SCAN-D4": 10.52, "B2GP-PLYP-D3(BJ)": 10.71, "CCSD(T)": 10.62}, "agreement": "They agree on its sign, and span 0.26 eV (2% of ωB97M-V's).", "of_which_eV": {"zero-point": -0.32, "spin–orbit": 0.0}}]}], "notes": ["In ωB97M-V the lowest dissociative ionisation here is e⁻ + borazine → H5B3N3⁺ (from the SMILES [B]1NBNBN1) + H + 2 e⁻, at 11.21 eV. It's the lowest in the other methods too.", "In ωB97M-V the lowest dissociative attachment here is e⁻ + borazine → H5B3N3 (SMILES [B]1NBNBN1) + H⁻, at 3.90 eV. It's the lowest in the other methods too."]}, "structures": [{"species": "borazine", "spin": "singlet", "starts_relaxed": {"by the learned potential": 16, "by DFT": 1}, "in_ωB97X-D3(BJ)": {"parts": [{"part": "BH", "count": 1, "distances_Å": {"B–H": 1.198}, "Hirshfeld_charge_e": 0.14}, {"part": "NH", "count": 2, "distances_Å": {"B–N": 1.43, "N–H": 1.007}, "Hirshfeld_charge_e": -0.14}, {"part": "BH", "count": 2, "distances_Å": {"N–B": 1.43, "B–H": 1.198}, "Hirshfeld_charge_e": 0.14}, {"part": "NH", "count": 1, "distances_Å": {"B–N": [1.43, 1.43], "N–H": 1.007}, "Hirshfeld_charge_e": -0.14}], "zero_point_energy_eV": 2.554, "atoms_Å": "B 0.000 0.000 0.000; N 1.288 -0.254 -0.567; B 2.433 0.551 -0.276; N 2.251 1.648 0.623; B 0.990 1.955 1.223; N -0.116 1.112 0.891; H -0.943 -0.692 -0.260; H 1.393 -1.033 -1.196; H 3.501 0.315 -0.764; H 3.044 2.228 0.843; H 0.865 2.881 1.973; H -1.013 1.309 1.303"}}, {"species": "borazine⁺", "spin": "doublet", "⟨S²⟩_in_ωB97M-V": 0.76, "starts_relaxed": {"by the learned potential": 20, "by DFT": 2}, "in_ωB97X-D3(BJ)": {"parts": [{"part": "BH", "count": 1, "distances_Å": {"B–H": 1.184}, "Hirshfeld_charge_e": 0.29, "Hirshfeld_spin": 0.05}, {"part": "NH", "count": 1, "distances_Å": {"B–N": 1.455, "N–H": 1.013}, "Hirshfeld_charge_e": -0.04, "Hirshfeld_spin": 0.08}, {"part": "BH", "count": 1, "distances_Å": {"N–B": 1.39, "B–H": 1.183}, "Hirshfeld_charge_e": 0.28, "Hirshfeld_spin": 0.02}, {"part": "NH", "count": 1, "distances_Å": {"B–N": 1.52, "N–H": 1.022}, "Hirshfeld_charge_e": 0.22, "Hirshfeld_spin": 0.73}, {"part": "BH", "count": 1, "distances_Å": {"N–B": 1.519, "B–H": 1.183}, "Hirshfeld_charge_e": 0.28, "Hirshfeld_spin": 0.02}, {"part": "NH", "count": 1, "distances_Å": {"B–N": [1.39, 1.456], "N–H": 1.013}, "Hirshfeld_charge_e": -0.04, "Hirshfeld_spin": 0.09}], "zero_point_energy_eV": 2.48, "atoms_Å": "B 0.000 0.000 0.000; N 0.989 -0.518 -0.932; B 2.337 -0.176 -0.944; N 2.691 0.900 0.070; B 1.748 1.429 1.137; N 0.444 0.966 0.994; H -1.124 -0.371 -0.032; H 0.668 -1.203 -1.606; H 3.186 -0.607 -1.645; H 3.620 1.322 0.007; H 2.165 2.172 1.958; H -0.253 1.305 1.646"}}], "run_times": ["search over shapes, conformers and spins, with the learned potential OrbMol-v2, 2 runs (11 to 12 atoms): 22 s each on 4 vCPUs (AMD EPYC).", "ωB97X-D3(BJ) relaxations of a neutral species, with its vibrations, and its single points in four functionals and with spin–orbit coupling, and its ions at that structure, its Hartree–Fock orbitals and its dipole in small fields, in PySCF, 3 runs (1 to 12 atoms): 6 to 842 s each on 4 vCPUs (AMD EPYC).", "CCSD(T) in a quadruple-zeta basis, in PySCF, 8 runs (11 to 12 atoms): 107 to 865 s each on 8 vCPUs (AMD EPYC, Intel Xeon).", "search over the ions' shapes, conformers and spins, with the learned potential OrbMol-v2, 2 runs (11 to 12 atoms): 37 to 42 s each on 4 vCPUs (AMD EPYC).", "ωB97X-D3(BJ) relaxations of a cation, with its vibrations, and its single points in four functionals and with spin–orbit coupling, in PySCF, 3 runs (1 to 12 atoms): 4 to 1,088 s each on 4 vCPUs (AMD EPYC).", "ωB97X-D3(BJ) relaxations of an anion, in PySCF (12 atoms): 377 s on 4 vCPUs (AMD EPYC).", "ωB97X-D3(BJ) relaxations of an anion, with its vibrations, and its single points in four functionals and with spin–orbit coupling, in PySCF, 2 runs (1 to 11 atoms): 4 to 618 s each on 4 vCPUs (AMD EPYC).", "CCSD(T) in a quadruple-zeta basis, in PySCF, 3 runs (1 atoms): 4 s each on 4 vCPUs (AMD EPYC)."]}